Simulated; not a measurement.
{"formula": "Ag2B2SeS3", "space_group": "C2", "property": "electronic permittivity and Born charges", "method": {"name": "HSE06 perturbation theory, with the ions held, on the structure from r²SCAN", "program": "dft", "known_error": "In our tests of HSE06 on 19 crystals without moments, the electronic permittivity was typically 2% from the measured one, and at worst 35% too low."}, "notes": ["Those differ slightly, which adds to the error of any difference between the runs, and can by itself fail a check.", "The indices and the reflectance, at normal incidence, hold well below the gap and above the vibrations, and the polarisability is by Clausius and Mossotti's relation. A single permittivity is a mean over directions, and the single index and the reflectance follow from the mean electronic permittivity. The principal indices are listed lowest first, and the birefringence is their spread.", "Tensors have x along a and y in the plane of a and b, and a Born tensor is that of the atom at its site's listed position, with a row for each direction of the field. An element's sites are numbered in the structure's order.", "The structure's stability wasn't tested in HSE06.", "The remaining notes are on the crystal's structure and ground state.", "r²SCAN puts Cu's and Ag's filled d levels too high, so such a compound's gap is typically 0.6 to 1.1 eV too narrow, and can close."], "values": {"electronic_permittivity": 6.87, "refractive_index": 2.62, "principal_refractive_indices": [2.524, 2.622, 2.716], "birefringence": 0.192, "reflectance_below_the_gap": 0.201, "electronic_polarisability_Å3_per_formula_unit": 21.2, "electronic_permittivity_tensor": [[6.4, 0, -0.17], [0, 6.87, 0], [-0.17, 0, 7.35]], "born_charges_e": [{"site": "Ag", "mean": 1.16, "tensor": [[1.08, 0.07, -0.17], [0.07, 1.27, 0.04], [-0.16, 0, 1.14]]}, {"site": "B", "mean": 1.93, "tensor": [[1.74, 0.1, 0.01], [-0.15, 1.94, 0.14], [-0.07, -0.15, 2.09]]}, {"site": "Se", "mean": -1.39, "tensor": [[-1.06, 0, 0.03], [0, -1.1, 0], [-0.01, 0, -2.0]]}, {"site": "S1", "mean": -1.54, "tensor": [[-1.87, 0, 0.3], [0, -1.4, 0], [0.47, 0, -1.35]]}, {"site": "S2", "mean": -1.63, "tensor": [[-1.36, 0.34, 0], [0.5, -1.96, 0.35], [0.01, 0.29, -1.56]]}]}, "structure": {"cell": {"a": 10.075, "b": 5.472, "c": 5.699, "beta": 121.21}, "sites": [["Ag", "4c", 0.1391, 0, 0.8991], ["B", "4c", 0.1289, 0.463, 0.3893], ["Se", "2a", 0, 0.6348, 0], ["S", "2b", 0, 0.296, 0.5], ["S", "4c", 0.2593, 0.2235, 0.3529]], "relaxed_in": "r²SCAN", "starting_structure": "a guess, made by putting other elements into a known structure and scaling its cell"}, "ground_state": {"method": "r²SCAN", "program": "dft", "energy_above_hull_meV_per_atom": 83, "magnetic_order": "none"}, "notes_on_the_results": {"notes": ["The field's first k-mesh was too coarse, so HSE06's response is from a finer one."]}, "run_times": {"this_property": ["HSE06 single point (8 atoms, 36 k-points): 13 s on 16 vCPUs (AMD EPYC).", "HSE06 DFPT permittivity and Born charges with their ground state (8 atoms, 36 k-points): 4.7 min on 16 vCPUs (AMD EPYC).", "HSE06 DFPT permittivity and Born charges with their ground state (8 atoms, 5×5×5 k-mesh, 6×6×6 k-mesh for the field's response in a reduced basis, 640-point k-mesh for the sum of the electric susceptibility, 3×3×3 k-mesh for the exact exchange in that response): 20 min on 32 vCPUs (AMD EPYC).", "r²SCAN DFPT permittivity and Born charges with their ground state (8 atoms, 36 k-points): 68 s on 4 vCPUs (AMD EPYC).", "r²SCAN DFPT permittivity and Born charges with their ground state (8 atoms, 120 k-points, further k-points of its own for the field's response): 18 s on 16 vCPUs (AMD EPYC).", "Together these used 12 vCPU-hours."]}}